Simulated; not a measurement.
{"formula": "CaMg2Al2N4", "space_group": "Cm", "property": "spin–orbit splittings at the band edges", "method": {"name": "r²SCAN with spin–orbit coupling", "program": "dft", "known_error": "In our tests on 11 semiconductors with no atom heavier than tellurium, r²SCAN's split-off energies were typically 5% under the measured ones (in Carrier and Wei, arXiv:cond-mat/0403409), while its gaps are usually too narrow, and its spin splittings have had only one test against measurement (Sakano et al., arXiv:1205.3005)."}, "notes": ["The bands, and so the gap, were made self-consistent with spin–orbit coupling, with no atom moved.", "Coordinates of k are in the reciprocal axes of the conventional cell.", "The remaining notes are on the crystal's structure and ground state.", "The gap in r²SCAN is typically 20 to 30% too narrow, by our tests."], "caution": "The crystal's structure or ground state is in some doubt; see the notes after the results.", "structure": {"cell": {"a": 11.291, "b": 3.264, "c": 8.027, "beta": 133.36}, "sites": [["Ca", "2a", 0, 0, 0], ["Mg", "2a", 0.1978, 0, 0.8375], ["Mg", "2a", 0.6685, 0, 0.4817], ["Al", "2a", 0.412, 0, 0.6134], ["Al", "2a", 0.8458, 0, 0.2077], ["N", "2a", 0.2853, 0, 0.6865], ["N", "2a", 0.4304, 0, 0.1884], ["N", "2a", 0.6258, 0, 0.9077], ["N", "2a", 0.8577, 0, 0.4523]], "relaxed_in": "r²SCAN", "starting_structure": "a calculated one, made by putting other elements into a structure from the Materials Project or the Crystallography Open Database and relaxing it with the learned potential PET-OMat"}, "values": {"r²SCAN_gap_without_the_coupling_eV": 2.81, "r²SCAN_gap_with_the_coupling_eV": 2.81, "valence_top_at": "near k = (0, 0.15, 0)", "conduction_bottom_at": "Γ", "valence_spin_splitting_meV": 3, "conduction_spin_splitting_meV": 0, "conduction_spin_splitting_coefficient_α_eV_Å": "under 0.05"}, "ground_state": {"method": "r²SCAN", "program": "dft", "energy_above_hull_meV_per_atom": 8, "magnetic_order": "none"}, "notes_on_the_results": {"notes": ["Without the coupling, neither edge is a threefold level that lies clear of the other bands, so no split-off energy is given.", "Spins at the valence edge: the band's two branches lie 2.9 meV apart. The edge is a valley away from the k-points at which time reversal makes them meet, so it has no linear coefficient.", "Spins at the conduction edge: the band's two branches lie within 1 meV of each other. Near Γ they have no splitting that is linear in k, or one with a coefficient under 0.05 eV Å.", "The remaining notes are on the crystal's structure and ground state.", "The crystal lies 8 meV per atom above another structure of this formula, one from our own calculations in space group P4/m."]}, "run_times": {"this_property": ["r²SCAN+SOC single point with band energies (9 atoms, 81 k-points, with a search for the band edges over many further k-points): 15 s on 16 vCPUs (AMD EPYC)."]}}